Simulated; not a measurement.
{"formula": "TaW5Mo2", "space_group": "Pbam", "property": "orbital make-up of the electronic states", "method": {"name": "r²SCAN, with Löwdin's projections of the states", "program": "our DFT code", "known_error": "In our tests on 61 crystals, our DFT code and VASP agreed within 0.05 eV on a centre and 1 point on a share nine times in ten, but another choice of orbitals often changes a share by 10 to 60% of itself, and typically moves a centre by 0.1 eV, or by 0.3 for an early metal's d and 0.7 for a metal's p."}, "notes": ["Our DFT code projects the states on free atoms' orbitals, made orthogonal by Löwdin's method, and our own script averages over energy, so counts and shares are approximate.", "A shell's centre is the mean energy of the middle 80% of its filled states, over all its element's atoms, and its marks are the means around their 10% and 90% points. Its count includes its share of the bonds, so a formally empty shell has one too.", "Energies are from the Fermi level, and states are counted down to −17 eV. A shell may have gaps between its marks, so its centre is a mean and needn't be a level. Weight in a distant band can pull a mark far out, and the centre too.", "Densities of states are of both spins, and are converged to about 5%, except beside narrow peaks and in dips. Those at the Fermi level are averaged over about 0.1 eV, so beside a steep edge they take in its tail.", "The rest of the states lies in shells that aren't named, such as most elements' outer s, or in no orbital, as between the atoms. Most metals' empty p shells aren't projected on, so their neighbours' counts and shares take in part of that weight.", "These states are calculated without spin–orbit coupling, which would split Ta 5d and W 5d."], "structure": {"cell": {"a": 6.355, "b": 12.72, "c": 3.177}, "sites": [["Ta", "2a", 0, 0, 0], ["W", "2c", 0, 0.5, 0], ["W", "4g", 0.0018, 0.2504, 0], ["W", "4h", 0.2461, 0.6264, 0.5], ["Mo", "4h", 0.2488, 0.374, 0.5]], "relaxed_in": "r²SCAN", "starting_structure": "a calculated one from the Alexandria database"}, "values": {"filled_shells": {"Ta 5d": {"electrons_per_atom": 3.9, "centre_eV": -2.66, "lower_mark_eV": -4.9, "upper_mark_eV": -1.0}, "W 5d": {"electrons_per_atom": 4.9, "centre_eV": -2.95, "lower_mark_eV": -5.1, "upper_mark_eV": -1.2}, "Mo 4d": {"electrons_per_atom": 5.2, "centre_eV": -2.83, "lower_mark_eV": -5.0, "upper_mark_eV": -1.1}}, "states_at_the_fermi_level_per_eV_per_atom": 0.39, "mean_states_per_eV_per_atom_in_ranges_from_the_fermi_level": {"−1.5 to 0 eV": 0.66, "−0.3 to 0 eV": 0.37, "0 to 0.3 eV": 0.41, "0 to 1.5 eV": 0.59}, "shares_at_the_fermi_level_percent": {"W 5d": 49, "Mo 4d": 25, "Ta 5d": 8, "the rest": 18}, "states_at_the_fermi_level_per_eV_per_atom_of_its_element": {"Ta 5d": 0.24, "W 5d": 0.3, "Mo 4d": 0.39}}, "ground_state": {"method": "r²SCAN", "program": "our DFT code", "energy_above_hull_meV_per_atom": 6, "magnetic_order": "none"}, "notes_on_the_results": {"notes": ["Within 1.5 eV of the Fermi level the density of states, per eV and atom and averaged over about 0.1 eV, is highest (1.45) at the lower end of that range. Within 1.5 eV of the Fermi level it is lowest (0.35) at −0.25 eV."]}, "run_times": {"this_property": ["Our DFT code, r²SCAN single point with density of states (16 atoms, 198 k-points, 1,386-point k-mesh for the density of states): 80 s on 16 vCPUs (AMD EPYC)."]}}